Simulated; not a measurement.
{"formula": "Sr3PdP4", "space_group": "Immm", "property": "Bader charges", "method": {"name": "r²SCAN, with Bader's analysis of the density", "program": "our DFT code", "known_error": "In our tests on over 100 crystals, our DFT code's and VASP's mean charges of an element differed by 0.01 e in the median, and by about 0.3 e at most, in perchlorates, where our DFT code's match a calculation with all the electrons."}, "notes": ["A Bader charge is not an oxidation state: in a salt it's usually smaller, and in an alloy it also counts how the atoms share the space.", "Our own script averages the atoms' charges, and gives any maximum of the density on a bond between two like atoms of a non-metal or metalloid to those atoms.", "Electrons between the atoms, as in an electride, count as an atom's unless the density has a maximum there."], "structure": {"cell": {"a": 4.677, "b": 5.513, "c": 15.255}, "sites": [["Sr", "2a", 0, 0, 0], ["Sr", "4j", 0.5, 0, 0.31], ["Pd", "2c", 0.5, 0.5, 0], ["P", "8l", 0, 0.2967, 0.382]], "relaxed_in": "r²SCAN", "starting_structure": "a calculated one from the Alexandria database"}, "values": {"mean_charges_e": {"Sr": 1.42, "Pd": -0.24, "P": -1.01}, "mean_basin_volumes_Å3": {"Sr": 19.8, "Pd": 23.4, "P": 28.5}}, "ground_state": {"method": "r²SCAN", "program": "our DFT code", "energy_above_hull_meV_per_atom": 38, "magnetic_order": "none"}, "run_times": {"this_property": ["Our DFT code, r²SCAN single point with Bader charges (8 atoms, 480 k-points): 19 s on 4 vCPUs (AMD EPYC)."]}}